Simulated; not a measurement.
{"formula": "LiTl2AgF8", "space_group": "P-1", "property": "band gap", "method": {"name": "HSE06, without phonons or spin–orbit coupling, but for the values that name the coupling", "program": "dft", "known_error": "In our tests on 80 compounds of Cu or Ag, HSE06 missed the measured gap by 0.35 eV on average, and was usually too narrow."}, "notes": ["The change that spin–orbit coupling makes to the gap is from HSE06 made self-consistent with it.", "Coordinates of k are in the reciprocal axes of the conventional cell."], "structure": {"cell": {"a": 4.091, "b": 5.593, "c": 7.231, "alpha": 93.73, "beta": 91.29, "gamma": 91.23}, "sites": [["Li", "1a", 0, 0, 0], ["Tl", "2i", 0.4276, 0.4785, 0.2434], ["Ag", "1b", 0, 0, 0.5], ["F", "2i", 0.077, 0.3635, 0.7457], ["F", "2i", 0.1058, 0.1684, 0.218], ["F", "2i", 0.4002, 0.7306, 0.0162], ["F", "2i", 0.4333, 0.7244, 0.5071]], "relaxed_in": "r²SCAN", "starting_structure": "a calculated one from the Alexandria database"}, "values": {"band_gap_eV": 1.25, "gap_type": "indirect", "valence_top_at": "zone-boundary point k = (0, 0.5, 0)", "conduction_bottom_at": "Γ", "least_direct_gap_eV": 1.38, "least_direct_gap_at": "Γ", "band_gap_with_spin_orbit_eV": 1.21, "least_direct_gap_with_spin_orbit_eV": 1.32}, "ground_state": {"method": "r²SCAN", "program": "dft", "energy_above_hull_meV_per_atom": 46, "band_gap_eV": 0.09, "band_gap_with_spin_orbit_eV": 0.07, "magnetic_order": "none"}, "notes_on_the_results": {"notes": ["The coupling changes the ground state's gap by at most a third, and on average narrows its direct gaps by under a third of the least one, so the bands are taken not to be inverted by it."]}, "run_times": {"this_property": ["HSE06 single point with band energies, 3 runs (12 atoms): from 16 s (64 k-points, bands at 1 k-point) to 27 s (96 k-points, bands at 5 k-points) on 16 vCPUs (Intel Xeon), summing to 61 s.", "HSE06+SOC single point (12 atoms, 64 k-points): 61 s on 16 vCPUs (AMD EPYC).", "Together these used 33 vCPU-minutes."]}}